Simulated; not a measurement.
{"formula": "ZrMnAl", "space_group": "Amm2", "property": "magnetic moments under pressure", "method": {"name": "r²SCAN, from cells of slightly less and more volume with the shape and atoms relaxed, at 0 K", "program": "dft", "known_error": "In our tests of r²SCAN on three strongly magnetic metals, the net moment's fall with pressure was within 12% of the measured one in two of them, but three times too small in YFe₂, and in 29 crystals whose d ln m/d ln V was 1 or more, another meta-GGA found no magnetic order in half, and typically differed by a factor of two in the rest."}, "notes": ["r²SCAN can give V, Cr or Mn moments that are too large, or that the real metal lacks, and may then make it far too soft. In one test, on ten metals in which a third or more of the atoms were of those elements and had at least 1 μB, three bulk moduli were 24 to 43% below the measured ones, and the rest within 18%.", "The remaining notes are on the crystal's structure and ground state.", "r²SCAN can give a metal moments that are too large, or that the real one lacks, and can choose the wrong order.", "r²SCAN's large moments on Mn made several metals' volumes over 5% too large in our tests."], "caution": "The crystal's structure or ground state is in some doubt; see the notes after the results.", "structure": {"cell": {"a": 8.558, "b": 5.341, "c": 9.063}, "sites": [["Zr", "4c", 0.1825, 0, 0], ["Zr", "4c", 0.3153, 0, 0.3308], ["Mn", "2a", 0, 0, 0.4956], ["Mn", "2b", 0.5, 0, 0.8309], ["Mn", "4d", 0, 0.2424, 0.2547], ["Al", "4c", 0.244, 0, 0.6664], ["Al", "4e", 0.5, 0.2429, 0.0756]], "relaxed_in": "r²SCAN", "starting_structure": "a calculated one from the Materials Project"}, "values": {"log_moment_slope_with_log_volume": 1.16, "hydrostatic_bulk_modulus_GPa": 97.5}, "ground_state": {"method": "r²SCAN", "program": "dft", "energy_above_hull_meV_per_atom": 31, "magnetic_order": "ferrimagnetic", "kind_of_order_is_decided_in_this_method": false}, "notes_on_the_results": {"notes": ["With 2% less and more volume (steps of 0.02 in ln V), and the shape and atoms relaxed, in the same magnetic order, the pressure changes by +2.04 and −1.86 GPa, which is a bulk modulus of 97.5 GPa. Each 1% of volume changes a by 0.32%, b by 0.34% and c by 0.34%.", "The integral of the spin density's size, which is 1.46 μB per atom, changes by −2.36% when squeezed and by +2.28% when stretched, so d ln m/d ln V is 1.16. The net moment changes by −0.024 and +0.030 μB per formula unit.", "The remaining notes are on the crystal's structure and ground state.", "The crystal lies 31 meV per atom above another structure of this formula, one from our own calculations in space group Cmcm.", "The magnetic order is undecided, since the lowest states are too close to rank with confidence.", "Against the structure on which the magnetic orders were first compared, the lowest one's relaxation strains the crystal by up to 1.0% and shifts atoms by up to 0.09 Å."]}, "run_times": {"this_property": ["r²SCAN relaxation in a fixed cell, 8 runs (12 atoms, 500 k-points, spin-polarised): from 30 s (1 step) to 2.2 min (4 steps) on 16 vCPUs, summing to 7.5 min."]}}